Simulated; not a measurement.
{"material": "amorphous As₃₅Sb₁₄Se₅₁", "family": "chalcogenide glasses", "design": {"Ge": 0, "As": 35, "Sb": 14, "Si": 0, "Ga": 0, "chalcogens": {"Se": 100}}, "nominal_atomic_percent": {"As": 35, "Sb": 14, "Se": 51.0}, "method": "One small cell of this glass, which a learned potential quenched from the melt. r²SCAN-D3 in the DFT code relaxed the atoms without spin, in a cell whose volume the potential had set, and HSE06 was run on the result. A gap lies between a cell's highest filled and lowest empty levels at Γ. The gap without tail states leaves about four orbitals per hundred atoms out of each band. The formation energy is from the elements' crystals, with no correction. The quench is many orders of magnitude faster than any real melt's, and the glass has no hydrogen or pores, so a deposited film may be denser or lighter. This composition may crystallise or unmix when it is really melted. In tests r²SCAN-D3 lowered the potential's resting cells by 20 to 75 meV/atom, so the potential's structures are approximate. No glass with Sb and without Ge was compared with measurements. In such selenides this potential has given Sb four Se at 2.72 Å, where measured Ge–Ga–Sb–Se glasses have three at 2.58 Å, so this network may be its artefact.", "check_against_measurements": "None of these values has been checked against measurements.", "atoms_in_the_cell": {"As": 27, "Sb": 11, "Se": 40}, "shows_crystalline_order": false, "formation_energy_ev_per_atom": -0.063, "r2scan_gap_ev": 0.98, "r2scan_gap_without_tail_states_ev": 1.609, "hse06_gap_ev": 1.372, "hse06_gap_without_tail_states_ev": 2.039, "relaxation": {"converged": true, "steps": 40, "energy_change_ev": -2.303, "largest_force_left_ev_per_angstrom": 0.06}, "structure_from_the_learned_potential": {"cubic_cell_side_angstrom": 13.325, "positions_angstrom": {"As": [[1.245, 3.507, 7.963], [6.461, 1.251, 5.489], [7.553, 5.415, 1.337], [8.525, 13.215, 7.976], [0.271, 1.279, 5.895], [12.544, 12.056, 10.107], [11.456, 0.548, 6.91], [11.446, 6.558, 4.433], [2.236, 13.073, 1.653], [11.163, 9.46, 12.663], [9.926, 10.311, 4.954], [12.379, 11.593, 6.566], [2.673, 9.9, 0.198], [1.138, 7.146, 1.087], [10.503, 10.913, 9.293], [1.469, 0.408, 12.657], [3.084, 2.746, 5.299], [4.927, 7.152, 12.58], [4.089, 0.568, 5.983], [9.281, 12.05, 11.189], [5.843, 4.016, 0.062], [10.372, 2.2, 0.848], [9.207, 12.682, 4.421], [0.628, 1.879, 9.801], [13.293, 2.461, 2.346], [7.31, 12.328, 6.012], [11.712, 0.948, 9.331]], "Sb": [[8.647, 7.462, 10.389], [3.723, 10.145, 5.473], [13.17, 5.564, 10.167], [8.719, 6.887, 6.596], [4.743, 0.013, 12.103], [9.879, 7.867, 2.559], [6.954, 1.282, 2.21], [5.107, 3.155, 8.589], [2.48, 6.838, 6.209], [5.185, 8.277, 8.756], [3.746, 5.183, 2.557]], "Se": [[11.148, 7.891, 6.432], [4.734, 4.257, 6.248], [4.502, 12.382, 1.21], [9.687, 5.049, 4.972], [4.16, 10.53, 8.006], [7.252, 12.367, 9.877], [12.9, 3.3, 11.405], [9.128, 2.554, 2.874], [11.991, 0.563, 1.593], [0.744, 11.635, 8.3], [6.514, 5.288, 3.466], [7.981, 8.971, 4.418], [2.567, 12.073, 11.282], [9.251, 5.526, 8.82], [11.182, 8.734, 10.252], [0.327, 12.499, 4.702], [1.205, 8.382, 12.323], [7.457, 2.169, 7.545], [12.337, 2.813, 4.53], [2.32, 5.071, 9.512], [12.465, 4.607, 7.84], [11.284, 10.004, 2.966], [2.156, 5.081, 0.395], [6.841, 7.638, 0.681], [11.065, 7.23, 0.155], [5.248, 9.13, 11.241], [3.905, 0.871, 8.347], [8.808, 10.158, 12.605], [4.794, 7.77, 5.362], [7.176, 2.047, 12.931], [0.994, 11.002, 1.547], [11.829, 4.089, 1.317], [3.728, 2.55, 3.012], [5.989, 5.325, 11.348], [1.34, 9.099, 5.611], [3.205, 2.077, 12.487], [8.145, 12.268, 2.321], [3.097, 8.255, 2.011], [1.616, 5.588, 4.127], [7.718, 9.027, 8.465]]}}, "structure_relaxed_by_dft": {"cubic_cell_side_angstrom": 13.325, "positions_angstrom": {"As": [[0.682, 4.048, 7.792], [6.514, 0.959, 5.546], [7.559, 5.474, 1.183], [8.611, 13.06, 8.009], [0.308, 1.258, 5.441], [12.712, 12.288, 9.72], [11.49, 0.645, 6.557], [11.097, 6.174, 5.37], [1.878, 0.104, 1.215], [11.596, 9.199, 12.038], [9.824, 10.116, 4.891], [12.406, 11.642, 6.27], [2.766, 10.531, 13.045], [1.321, 7.797, 1.031], [10.754, 10.963, 9.015], [1.524, 0.642, 12.102], [3.159, 2.748, 5.385], [4.744, 7.626, 13.219], [4.046, 0.459, 5.83], [9.51, 11.804, 11.054], [5.598, 4.435, 0.073], [10.147, 2.402, 0.774], [9.212, 12.478, 4.197], [0.47, 2.226, 9.479], [0.017, 2.592, 1.736], [7.525, 12.063, 5.99], [11.65, 1.092, 8.971]], "Sb": [[8.128, 6.448, 11.092], [4.601, 10.018, 5.724], [0.156, 5.802, 11.023], [8.316, 5.391, 7.411], [5.038, 0.309, 12.23], [9.879, 7.203, 3.093], [6.843, 1.789, 2.598], [4.699, 3.222, 8.628], [2.3, 7.456, 6.472], [4.872, 8.266, 9.425], [3.499, 5.536, 2.965]], "Se": [[9.804, 7.459, 6.93], [5.157, 3.921, 6.137], [4.224, 12.819, 1.278], [10.075, 4.073, 5.977], [4.562, 10.579, 8.302], [7.439, 11.875, 9.76], [12.877, 3.309, 11.427], [9.321, 2.495, 2.996], [11.928, 0.753, 0.988], [0.839, 11.689, 7.941], [6.669, 4.794, 3.246], [8.024, 8.808, 3.953], [2.817, 12.189, 11.093], [9.245, 4.594, 9.726], [11.46, 8.811, 9.674], [0.077, 12.506, 4.244], [1.641, 8.577, 12.053], [7.385, 1.817, 7.609], [12.639, 2.928, 4.015], [2.661, 4.881, 8.938], [12.616, 5.806, 8.543], [11.493, 9.252, 3.349], [1.883, 5.472, 0.811], [6.856, 7.792, 1.027], [11.461, 6.82, 12.51], [5.312, 9.502, 11.764], [3.525, 0.924, 8.102], [9.202, 9.77, 12.266], [4.882, 7.416, 6.039], [6.852, 2.371, 13.126], [0.778, 11.324, 0.847], [11.669, 4.261, 1.15], [3.378, 2.876, 3.01], [5.692, 5.371, 11.163], [2.092, 9.706, 5.151], [3.347, 2.238, 11.955], [7.425, 12.398, 2.604], [3.511, 8.661, 1.798], [1.51, 5.786, 4.684], [7.448, 7.989, 9.067]]}}, "run_times": ["a learned potential's quench at 0.5 K/ps in LAMMPS, 4 melts to a run, 4 runs (400 atoms): 4,389 to 7,988 s each on 4 vCPUs (AMD EPYC, Intel Xeon).", "a learned potential's quench of 6 small cells in LAMMPS (78 atoms): 213 s on 4 vCPUs (AMD EPYC).", "r²SCAN-D3 relaxation, 6 runs (77 to 81 atoms): 113 to 567 s each on 16 vCPUs (AMD EPYC, Intel Xeon).", "r²SCAN-D3 single point, 6 runs (77 to 81 atoms): 9 to 23 s each on 16 vCPUs (AMD EPYC, Intel Xeon).", "HSE06 single point, 6 runs (77 to 81 atoms): 29 to 71 s each on 16 vCPUs (AMD EPYC, Intel Xeon)."]}